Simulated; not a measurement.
{"formula": "HfPdPtAl", "space_group": "F-43m", "property": "optical response and colour of a metal", "method": {"name": "r²SCAN", "program": "dft", "known_error": "In our tests on 21 metals, its reflectance near 633 nm missed the measured one by 4 percentage points in the median, but by 19 to 28 in copper, TiN and AuAl₂, and in an earlier test by 38 in VN."}, "notes": ["The spectrum is that of independent particles, without local fields or spin–orbit coupling. The free electrons' damping isn't calculated, but taken as 0.1 eV. The transitions between bands are smeared by 0.1 eV, and their lifetimes, which would smooth peaks and dips, are left out.", "A reflectance is a flat surface's at normal incidence, and the colour is that of its mirror reflection in daylight. They and ε are means over polarisations. The film is free-standing and has that mean ε, and the sunlight is AM1.5G. The sphere is far smaller than the wavelength, and a value for a range is a mean over photon energy. The dip is the lowest clear local minimum from 390 to 750 nm, and its place is only rough.", "The lowest plasmon is taken as the first energy at which ε₁ rises through zero with an ε₂ under 2, or under 5 if that zero is sharp. The strongest peak of energy loss can lie far higher. Over 8 eV ε₁ often grazes zero, so the plasmon can be many eV wide, and another zero could have counted. Its energy hasn't been tested against measurement."], "values": {"unscreened_plasma_energy_of_free_electrons_eV": 4.99, "lowest_plasmon_eV": 13.88, "interband_onset_eV": null, "reflectance_percent": {"450 nm": 36, "550 nm": 37, "633 nm": 46, "650 nm": 52}, "permittivity_at_633_nm": {"ε1": -2.6, "ε2": 6.9}, "dip_in_reflectance": {"wavelength_nm": 400, "reflectance_percent": 27}, "interband_ε2": {"0.5 eV": 42, "0.75 eV": 34, "1 eV": 51, "1.25 eV": 25, "1.5 eV": 14, "2 eV": 6.5, "3 eV": 6.8, "5 eV": 11}, "plasmonic_quality_−ε1/ε2_at_633_nm": 0.38, "colour_CIELAB": {"L*": 67, "a*": 4, "b*": 1, "C*": 4}, "sunlight_absorbed_by_an_opaque_piece_percent": 43, "daylight_through_a_10_nm_film_percent": 46, "absorption_of_a_small_sphere_in_water_um2_per_um3": {"400 to 700 nm": 23, "700 to 1350 nm": 5.8}, "mean_interband_ε2_from_800_to_2500_nm": 33}, "structure": {"cell": {"a": 6.397}, "sites": [["Hf", "4a", 0, 0, 0], ["Pd", "4c", 0.25, 0.25, 0.25], ["Pt", "4d", 0.75, 0.75, 0.75], ["Al", "4b", 0.5, 0.5, 0.5]], "relaxed_in": "r²SCAN", "starting_structure": "a calculated one from the Open Quantum Materials Database"}, "ground_state": {"method": "r²SCAN", "program": "dft", "energy_above_hull_meV_per_atom": 81, "magnetic_order": "none"}, "notes_on_the_results": {"notes": ["The mean ε₁ first rises through zero at 2.06 eV, but with an ε₂ of 7.0 that is too damped to count as a plasmon. The lowest zero that is sharp, or has little loss, is the plasmon at 13.88 eV.", "Up to 8 eV, the mean ε₂ of the transitions between bands has local peaks of 52 at 1.0 eV, 9.5 at 2.6 eV, 14 at 3.9 eV and 12 at 5.6 eV. It is already over 1 at 0.3 eV, the lowest energy that is looked at, so no onset is given. A clear window, in which it stays under 1 just above the plasmon, is looked for only where the plasmon lies under 5 eV.", "Between 0.5 and 5 eV, a small sphere of it in water absorbs with its most prominent peak at 1.96 eV, where its cross-section for each volume is 30 μm² per μm³ and ε is −2.6 + 6.9i. The sphere's plasmon needs ε₁ near −3.5 and a small ε₂."]}, "run_times": {"this_property": ["r²SCAN single point with independent-particle optics (4 atoms, 1,024 k-points, 70 bands, k·p interpolation between the k-points): 33 s on 4 vCPUs (AMD EPYC)."]}}